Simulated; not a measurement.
{"formula": "Sr2AgOsO6", "space_group": "P-1", "property": "band gap", "method": {"name": "HSE06, without phonons or spin–orbit coupling", "program": "dft", "known_error": "In our one test on a magnet of a 4d or 5d metal HSE06's gap was about 2 eV wider than the measured one, and in 44 magnetic insulators of 3d metals it missed by 0.7 eV on average."}, "notes": ["The least direct gap is taken within one spin.", "HSE06 with spin–orbit coupling isn't set up here for magnets.", "Spin–orbit coupling, which is left out, may change this gap.", "An atomic sphere holds only a third to three quarters of a 4d or 5d ion's spin.", "Coordinates of k are in the reciprocal axes of the conventional cell.", "The remaining notes are on the crystal's structure and ground state.", "Without a U, r²SCAN can turn an insulating oxide or halide with moments into a metal.", "The magnetic orders were compared without spin–orbit coupling, which is strong on Os, and can change which is lowest.", "r²SCAN can give a metal moments that are too large, or that the real one lacks, and can choose the wrong order."], "caution": "Some of these results are doubtful; see the notes after them.", "structure": {"cell": {"a": 5.569, "b": 5.853, "c": 10.002, "alpha": 75.43, "beta": 75.6, "gamma": 62.01}, "sites": [["Ag", "2i", 0.2487, 0.2847, 0.2292], ["Sr", "2i", 0.1396, 0.1271, 0.5935], ["Sr", "2i", 0.4125, 0.3363, 0.8506], ["Os", "1a", 0, 0, 0], ["Os", "1h", 0.5, 0.5, 0.5], ["O", "2i", 0.0087, 0.76, 0.1658], ["O", "2i", 0.186, 0.6669, 0.6295], ["O", "2i", 0.2062, 0.1169, 0.0648], ["O", "2i", 0.2844, 0.4429, 0.4058], ["O", "2i", 0.3266, 0.7493, 0.9214], ["O", "2i", 0.4215, 0.844, 0.3831]], "relaxed_in": "r²SCAN", "starting_structure": "a calculated one from the Alexandria database"}, "values": {"band_gap_eV": 0.16, "gap_type": "indirect, but nearly direct", "valence_top_at": "zone-boundary point k = (0.5, 0.5, 0.5)", "conduction_bottom_at": "zone-boundary point k = (0.5, 0, 0.5)", "least_direct_gap_eV": 0.18, "least_direct_gap_at": "zone-boundary point k = (0.5, 0.5, 0.5)", "band_gap_with_spin_orbit_eV": null, "sizes_of_the_largest_moments_within_atomic_spheres_μB": {"Os": 0.83}}, "ground_state": {"method": "r²SCAN", "program": "dft", "energy_above_hull_meV_per_atom": 25, "band_gap_eV": 0.0, "band_gap_with_spin_orbit_eV": 0.0, "magnetic_order": "ferromagnetic"}, "notes_on_the_results": {"notes": ["Both edges belong to the majority spin.", "HSE06 can hold up moments and open a false gap in a compound of a 4d or 5d metal that is really a metal, as many ruthenates and molybdates are.", "The remaining notes are on the crystal's structure and ground state.", "The crystal's relaxation began in space group R3 with 10 atoms in the primitive cell, and didn't keep that symmetry."]}, "run_times": {"this_property": ["HSE06 single point with band energies, 3 runs (20 atoms, 60 k-points, spin-polarised): from 2.2 min to 4.2 min (both of those: bands at 13 k-points) on 16 vCPUs (Intel Xeon), summing to 10 min.", "PBEsol+U single point, 5 runs (20 atoms, 12 k-points, spin-polarised): 9 to 24 s each on 4 vCPUs (Intel Xeon), summing to 90 s.", "PBEsol+U search for the lowest filling of the orbitals (20 atoms, 12 k-points, spin-polarised, light settings): 2.2 min on 4 vCPUs (Intel Xeon).", "Together these used 3.0 vCPU-hours."]}}